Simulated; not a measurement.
{"title": "A matched pair for the selective deposition of HfO₂: Hf(NEtMe)₄, with EtOH as the inhibitor, on W(110) and on Si₃N₄", "precursor": "Hf(NEtMe)₄ [tetrakis(ethylmethylamido)hafnium]", "inhibitor": "EtOH [ethanol]", "co-reactant": "H₂O [water]", "series": ["Selective deposition: each precursor, after EtOH [ethanol], on two surfaces. The first is bare W(110), and the second is amorphous Si₃N₄ with 4.3 NH₂ and 4.3 NH per nm²", "Selective deposition: Hf(NEtMe)₄ [tetrakis(ethylmethylamido)hafnium], after each inhibitor, on two surfaces. The first is bare W(110), and the second is amorphous Si₃N₄ with 4.3 NH₂ and 4.3 NH per nm²"], "method": "Plane-wave PAW DFT, on periodic slabs. Learned potentials quenched any glass and proposed the poses and paths, and r²SCAN+rVV10 refined the lowest, so it gives the structures, bond lengths and charges. The other functionals' energies are single points on those structures, with hybrids only where the slab has a gap. A lower pose or path may exist, and only a few sorts of first reaction were searched. On a layer those were up to three sorts at what is left of the surface, and one attack on the inhibitor.", "known_errors": "Such calculations failed our test of whether they predict a measured selectivity. A kinetic rule, which we fixed beforehand, turned their energies into a call of growth on one surface, on the other, or with no selectivity. It was right for 22 of 50 published cases (44%), where always saying “no selectivity” is right for 25. Of the 25 selective cases it got 6 and had 3 backwards, and it called 9 of the other 25 selective. Where all the functionals agreed it was right for 19 of 38. On 24 further cases it got 11, as does that same guess. This tests the slabs, the energies and that rule together, and says nothing of any one energy's accuracy. The simpler comparisons of rates that are given here weren't tested themselves, and neither they nor the methods' agreement should be read as a forecast of whether or where a film grows. Each surface is one small, ideal patch, which is taken to stay as it is. A rate is that of the most reactive site that was found, however scarce, so a face with few such sites can seem as reactive as one with many. Steps, grain boundaries, dirt, later reactions, the precursor's decomposition in the gas and the growth of nuclei are left out, so a ratio of first steps' rates isn't a film's selectivity. This method's transition states missed our check against measurements: r²SCAN+rVV10 put 18 of 19, mostly of small molecules on silicon and metals, lower against the gas than experiments do, and was off by 0.38 eV on average (76% of their mean size, or 3.7 decades in a rate at 250 °C), and rev-vdW-DF2 by 0.30 eV (59%). A second check judged r²SCAN+rVV10's mean errors by pass marks that we fixed beforehand. Its measurements are mostly of small molecules, and its desorptions mostly of weakly bound ones, near 200 K. The 55 free-energy barriers to desorption from metals were 22% off, mostly too high, which passes, but is no better than guessing one value for all (rev-vdW-DF2 was 30% off, mostly too low, and misses). Without Au and Ag r²SCAN+rVV10's error is 32%, which would miss. The 31 on bare oxides and graphite were 18% off, which passes (rev-vdW-DF2 was 29% off, and misses). The 20 prefactors of desorption were 1.5 decades off, mostly too high, which only just passes, but is no better than guessing one value for all. The 16 free-energy barriers to a first reaction on metals were 26% off, mostly too low, which misses (rev-vdW-DF2 was 26% off, mostly too low, and misses). The 14 free-energy barriers to a layer's decomposition on metals were 51% off, mostly too high, which misses, and is no better than guessing one value for all (rev-vdW-DF2 was 50% off, and misses). The worst was four times too high, in a perfect layer that left its fragments no free site, and 3 more layers gave no value. The 10 chances that a precursor reacts at a collision were 4.2 decades off, too high in 8, which misses, and is no better than guessing one value for all (rev-vdW-DF2 was 4.0 decades off, too high in 8, and misses). About half of those references are our estimates from the dose that saturates a face, whereas the calculation is for its best site. The 12 chances that H₂ or CH₄ reacts at a collision with a metal were 1.6 decades off, too high in 12, which passes (rev-vdW-DF2 was 1.0 decades off, too high in 10, and passes). The 43 full layers' densities were 27% off, which misses. On metals the outcome was right for 42 of 43 molecules that react on heating, and 18 of 27 that leave whole, which misses. Another 5 of its slowest cases hadn't ended. No rate was checked for a precursor of Mo, Ru or Hf, on a native oxide, or for any precursor on a layer. The Si₃N₄ slab isn't in its lowest form. The values here count from the slab as it was prepared, unless they say otherwise.", "definitions": "Energies are electronic ones, in eV, with no zero-point term. A binding energy, a top and a reaction energy count from the surface and the molecule apart, and are negative where they lie lower. A reaction's top is its highest saddle, or what stands in for one, and its products may lie higher still. Its barrier is that top above the whole molecule's bound state, as it's given. No barrier was searched between that state and the gas or a path's start, so the desorption barrier is taken as the binding's size. A reaction's values are those of the site where its path was followed, and its product may lie lower at another. A table of the fastest reaction's rates takes each method's own fastest at each temperature. But on a layer each reaction's way in from the gas was followed too, and gives the top where it's the harder step. A layer's loss counts from the intact layer, with any co-reactant apart. It's that of one of the better-held molecules, so a weaker one may go sooner, and the last ones later. A method that has no value for it is given r²SCAN+rVV10's in the fates. Those and the uptakes are a freshly dosed layer's, before any co-reactant. A star marks what is bound to the surface, and ·H a molecule or ligand that has taken up a hydrogen.", "rates": {"about": "Rates are by transition-state theory, from each named method's energies on r²SCAN+rVV10's structures, with a value for each temperature. The spread is the range of the methods' logarithms. rev-vdW-DF2 and optB88-vdW are close kin, so their agreement shows little. Gases are ideal, with their translation, rigid rotation, symmetry number and spin. Calculated vibrations are r²SCAN+rVV10's harmonic ones, of the whole molecule and of the surface's light atoms that it engages. A small imaginary one counts as real, and any under 50 cm⁻¹ is raised to that. Estimated vibrations come from a rule of ours, which turns a gas's rigid motions into soft vibrations and is fitted to calculated ones, so their prefactors are only typical ones. On 919 calculated states, most of them outside that fit, it misses the free energy's thermal part by 12% on average (about 13-fold in a rate at 280 °C), and by far more with bulky ligands, so it's shifted to match a like calculated state where there is one. For a bulky precursor that is bonded or reacting on an insulator's layer, that shift instead comes from fits of ours to how tightly its structure is held, made on about 4,000 calculated states. With each face left out in turn, they miss those states' thermal part by 5% on average (about threefold in a rate at 250 °C). They're less sure in the most crowded states, and at a top that is no saddle. On a conductor's layer the same fits are used, and are less sure, since they were made on insulators. They're corrected there by half of their mean miss on the clean face, for that precursor or else for others. Every site is taken to cover 0.2 nm², to match the calculated one, to ignore its neighbours and to trap each molecule that strikes it while it's empty. Desorption follows from that by detailed balance. “At once” marks a constant over kT/h, about 10¹³ s⁻¹, where this theory fails and no spread is given. A reaction's rate is how fast an unreacted site is converted for good, if that were its only reaction. A product can fall back until its by-product leaves, or until a further step uses it up, which is assumed to take a second. Only the time that a site spends unreacted is counted, so a rate can exceed that step's. A layer's group that leaves as a molecule counts as lost only once it's in the gas. An H atom that splits off an arriving molecule on a metal is assumed not to return. The rate includes the wait for a molecule, so it can't exceed the collisions, and methods that all reach that limit may still differ on the barrier. Tunnelling, other conformers and a weakly bound molecule's free gliding are left out, so the spread isn't the whole error. These are single steps on an ideal face, and not rates of growth.", "celsius": [150, 250, 350], "pressures_Pa": {"precursor": 10, "inhibitor": 100, "co-reactant": 100}}, "surfaces": {"W(110)": {"is": "bare W(110)", "work_function_eV": {"r²SCAN+rVV10": 4.99}}, "Si₃N₄": {"is": "amorphous Si₃N₄ with 4.3 NH₂ and 4.3 NH per nm²", "note": "This is one patch of 1.2 nm² of one glass, whose sites differ from each other and from other patches'. Its top has tetrahedra that share an edge, which may be unusually reactive.", "slab's_band_edges_from_the_vacuum_eV": {"r²SCAN+rVV10": {"highest_filled": -4.53, "lowest_empty": -0.76}, "HSE06-D3(BJ)": {"highest_filled": -5.15, "lowest_empty": -0.75}}}}, "precursor_on_the_clean_surfaces": {"W(110)": {"cell": "1.13 nm², 64 atoms before the gas, 3×3 k-points and 510 eV", "doubts": ["Some of these results are doubtful; see the notes after them."], "whole_molecule": {"held_by": "3 bonds between its Hf and the face's W and 3 bonds between its N and the face's W", "shortest_distances_Å": {"its Hf to the face's W": 3.0, "its N to the face's W": 2.31}, "its_most_stretched_bond": "Hf–N, by 7%", "bader_charge_of_the_bound_molecule_e": -0.41, "binding_energy_eV": {"r²SCAN+rVV10": -3.84, "rev-vdW-DF2": -3.23, "optB88-vdW": -3.2, "spread": "0.64 eV (17%)"}, "vibrations": "calculated", "desorption": {"log10_prefactor_per_second_at_250_C": 23.9, "log10_rate_constant_per_second": {"r²SCAN+rVV10": [-21.7, -12.9, -7.0], "rev-vdW-DF2": [-14.5, -7.1, -2.2], "optB88-vdW": [-14.1, -6.8, -1.9], "spread": [7.6, 6.1, 5.1]}}}, "fastest_reaction_by_r²SCAN+rVV10_at_250_C": {"equation": "Hf(NEtMe)₄ → C₁₂H₃₁HfN₄* + H*, by C–H scission", "doubts": ["Some of these results are doubtful; see the notes after them."], "sort": "scission of one of its C–H bonds", "lengths_at_its_top_Å": {"C–H, parting": 1.49}, "bader_charge_of_the_gas's_atoms_at_its_end_e": -1.27, "barrier_eV": {"r²SCAN+rVV10": 0.43, "rev-vdW-DF2": 0.41, "optB88-vdW": 0.48, "spread": "0.07 eV (16%)"}, "top_eV": {"r²SCAN+rVV10": -3.41, "rev-vdW-DF2": -2.83, "optB88-vdW": -2.72, "spread": "0.69 eV (20%)"}, "reaction_energy_eV": {"r²SCAN+rVV10": -4.76, "rev-vdW-DF2": -4.0, "optB88-vdW": -3.85, "spread": "0.91 eV (19%)"}, "vibrations": "calculated", "log10_prefactor_per_second_at_250_C": 12.9, "notes_on_the_results": {"doubts": ["On its path the molecule comes near its periodic image, so the values include that contact."]}}, "log10_rate_of_the_fastest_reaction_per_site_per_second": {"r²SCAN+rVV10": [4.1, 4.1, 4.0], "rev-vdW-DF2": [4.1, 4.1, 4.0], "optB88-vdW": [4.1, 4.1, 4.0], "spread": [0.0, 0.0, 0.0]}, "other_reactions": [{"equation": "Hf(NEtMe)₄ → Hf(NEtMe)₃* + NEtMe*", "doubts": ["Some of these results are doubtful; see the notes after them."], "r²SCAN+rVV10": {"reaction_energy_eV": -3.97}, "notes_on_the_results": {"doubts": ["At 250 °C its product mostly falls back.", "On its path the molecule comes near its periodic image, so the values include that contact.", "Its reaction energy is that of a lower form of the product, to which no way was calculated."]}}], "notes_on_the_results": {"doubts": ["The bound molecule comes within 2.4 Å of its periodic image, so its energy includes that contact."]}}, "Si₃N₄": {"cell": "2.33 nm², 210 atoms before the gas, 1×1 k-points and 510 eV", "whole_molecule": {"held_by": "1 bond between its Hf and the face's N and 1 hydrogen bond between its N and the face's H", "shortest_distances_Å": {"its Hf to the face's N": 2.6, "its N to the face's H": 2.13}, "bader_charge_of_the_bound_molecule_e": -0.02, "binding_energy_eV": {"r²SCAN+rVV10": -1.25, "rev-vdW-DF2": -0.99, "optB88-vdW": -1.36, "HSE06-D3(BJ)": -1.36, "ωB97M-V": -1.38, "spread": "0.39 eV (31%)"}, "vibrations": "calculated", "desorption": {"log10_prefactor_per_second_at_250_C": 21.3, "log10_rate_constant_per_second": {"r²SCAN+rVV10": [7.7, 10.4, 12.1], "rev-vdW-DF2": [10.9, 12.9, "at once"], "optB88-vdW": [6.4, 9.3, 11.2], "HSE06-D3(BJ)": [6.4, 9.3, 11.2], "ωB97M-V": [6.2, 9.1, 11.1], "spread": [4.7, 3.8, null]}}}, "fastest_reaction_by_r²SCAN+rVV10_at_250_C": {"equation": "N–H* + Hf(NEtMe)₄ → N–Hf(NEtMe)₃* + HNEtMe", "sort": "exchange of its NEtMe with the face's N–H", "lengths_at_its_top_Å": {"N–H, parting": 1.29, "H–N, forming": 1.33, "Hf–N, forming": 2.39}, "barrier_eV": {"r²SCAN+rVV10": 0.48, "rev-vdW-DF2": 0.4, "optB88-vdW": 0.41, "HSE06-D3(BJ)": 0.46, "ωB97M-V": 0.57, "spread": "0.17 eV (35%)"}, "top_eV": {"r²SCAN+rVV10": -0.77, "rev-vdW-DF2": -0.58, "optB88-vdW": -0.95, "HSE06-D3(BJ)": -0.9, "ωB97M-V": -0.81, "spread": "0.37 eV (48%)"}, "reaction_energy_with_the_by_product_in_the_gas_eV": {"r²SCAN+rVV10": -0.68, "rev-vdW-DF2": -0.57, "optB88-vdW": -0.83, "HSE06-D3(BJ)": -0.92, "ωB97M-V": -0.81, "spread": "0.35 eV (51%)"}, "the_same_with_the_product_settled_to_a_lower_form_which_the_rates_do_not_use_eV": {"r²SCAN+rVV10": -0.99, "rev-vdW-DF2": -0.86, "optB88-vdW": -1.12, "HSE06-D3(BJ)": -1.21, "ωB97M-V": -1.11, "spread": "0.35 eV (35%)"}, "desorption_barrier_of_the_by_product_eV": {"r²SCAN+rVV10": 0.59, "rev-vdW-DF2": 0.47, "optB88-vdW": 0.63, "HSE06-D3(BJ)": 0.5, "ωB97M-V": 0.66, "spread": "0.19 eV (32%)"}, "vibrations": "calculated", "log10_prefactor_per_second_at_250_C": 12.5}, "log10_rate_of_the_fastest_reaction_per_site_per_second": {"r²SCAN+rVV10": [3.8, 2.3, 1.2], "rev-vdW-DF2": [1.9, 0.6, -0.3], "optB88-vdW": [4.1, 3.8, 2.7], "HSE06-D3(BJ)": [4.1, 3.5, 2.3], "ωB97M-V": [4.0, 2.7, 1.5], "spread": [2.2, 3.2, 3.0]}, "other_reactions": [{"equation": "Hf(NEtMe)₄ → HfC₁₂H₃₂N₄*, with new covalent bonds, with further changes of bonds", "doubts": ["Some of these results are doubtful; see the notes after them."], "r²SCAN+rVV10": {"reaction_energy_eV": -2.15}, "notes_on_the_results": {"doubts": ["Bonds other than its own changed too, and the energies include that.", "Its reaction energy is that of a lower form of the product, to which no way was calculated."]}}]}}, "inhibitor_on_the_clean_surfaces": {"W(110)": {"cell": "1.13 nm², 64 atoms before the gas, 3×3 k-points and 540 eV", "whole_molecule": {"held_by": "1 bond between its O and the face's W", "shortest_distances_Å": {"its O to the face's W": 2.19}, "bader_charge_of_the_bound_molecule_e": 0.0, "binding_energy_eV": {"r²SCAN+rVV10": -1.14, "rev-vdW-DF2": -0.96, "optB88-vdW": -1.0, "spread": "0.18 eV (16%)"}, "vibrations": "calculated", "desorption": {"log10_prefactor_per_second_at_250_C": 16.3, "log10_rate_constant_per_second": {"r²SCAN+rVV10": [4.0, 6.3, 7.9], "rev-vdW-DF2": [6.1, 8.0, 9.4], "optB88-vdW": [5.6, 7.7, 9.1], "spread": [2.1, 1.7, 1.5]}}}, "fastest_reaction_by_r²SCAN+rVV10_at_250_C": {"equation": "EtOH → OEt* + H*, by O–H scission", "sort": "scission of its O–H bond", "lengths_at_its_top_Å": {"O–H, parting": 1.18}, "bader_charge_of_the_gas's_atoms_at_its_end_e": -1.14, "barrier_eV": {"r²SCAN+rVV10": 0.31, "rev-vdW-DF2": 0.32, "optB88-vdW": 0.37, "spread": "0.06 eV (19%)"}, "top_eV": {"r²SCAN+rVV10": -0.83, "rev-vdW-DF2": -0.65, "optB88-vdW": -0.63, "spread": "0.20 eV (24%)"}, "vibrations": "calculated", "log10_prefactor_per_second_at_250_C": 12.6}, "log10_rate_of_the_fastest_reaction_per_site_per_second": {"r²SCAN+rVV10": [5.6, 5.5, 5.5], "rev-vdW-DF2": [5.6, 5.5, 5.5], "optB88-vdW": [5.6, 5.5, 5.5], "spread": [0.0, 0.0, 0.0]}, "other_reactions": [{"equation": "EtOH → C₂H₅O* + H*, by C–H scission", "doubts": ["Some of these results are doubtful; see the notes after them."], "notes_on_the_results": {"doubts": ["Its reaction energy is that of a lower form of the product, to which no way was calculated."]}}]}, "Si₃N₄": {"cell": "1.16 nm², 105 atoms before the gas, 1×1 k-points and 540 eV", "whole_molecule": {"held_by": "1 hydrogen bond between its H and the face's N and 2 hydrogen bonds between its O and the face's H", "shortest_distances_Å": {"its H to the face's N": 1.91, "its O to the face's H": 2.01}, "bader_charge_of_the_bound_molecule_e": -0.04, "binding_energy_eV": {"r²SCAN+rVV10": -0.88, "rev-vdW-DF2": -0.81, "optB88-vdW": -0.9, "HSE06-D3(BJ)": -0.88, "ωB97M-V": -0.84, "spread": "0.09 eV (10%)"}, "vibrations": "calculated", "desorption": {"log10_prefactor_per_second_at_250_C": 16.6, "log10_rate_constant_per_second": {"r²SCAN+rVV10": [7.3, 9.1, 10.3], "rev-vdW-DF2": [8.1, 9.7, 10.8], "optB88-vdW": [7.1, 8.9, 10.1], "HSE06-D3(BJ)": [7.4, 9.1, 10.3], "ωB97M-V": [7.8, 9.5, 10.6], "spread": [1.0, 0.8, 0.7]}}}, "fastest_reaction_by_r²SCAN+rVV10_at_250_C": {"equation": "EtOH → OEt* + H*, by O–H scission, opening one of the face's Si–N bonds", "doubts": ["Some of these results are doubtful; see the notes after them."], "sort": "scission of its O–H bond", "lengths_at_its_top_Å": {"O–H, parting": 1.87, "N–Si, parting": 1.9, "H–N, forming": 1.02, "O–Si, forming": 2.41}, "bader_charge_of_the_gas's_atoms_at_its_end_e": -0.49, "barrier_eV": {"r²SCAN+rVV10": 1.29, "rev-vdW-DF2": 1.23, "optB88-vdW": 1.26, "HSE06-D3(BJ)": 1.37, "ωB97M-V": 1.35, "spread": "0.14 eV (11%)"}, "top_eV": {"r²SCAN+rVV10": 0.41, "rev-vdW-DF2": 0.42, "optB88-vdW": 0.36, "HSE06-D3(BJ)": 0.49, "ωB97M-V": 0.51, "spread": "0.15 eV (37%)"}, "vibrations": "calculated", "log10_prefactor_per_second_at_250_C": 11.8, "notes_on_the_results": {"doubts": ["Its reaction energy is that of a lower form of the product, to which no way was calculated."]}}, "log10_rate_of_the_fastest_reaction_per_site_per_second": {"r²SCAN+rVV10": [-4.8, -3.8, -3.2], "rev-vdW-DF2": [-4.9, -3.9, -3.7], "optB88-vdW": [-4.2, -3.3, -2.9], "HSE06-D3(BJ)": [-5.8, -4.6, -3.9], "ωB97M-V": [-6.0, -4.8, -3.9], "spread": [1.8, 1.5, 1.0]}, "other_reactions": [{"equation": "NH₂* + EtOH → OEt* + NH₃", "r²SCAN+rVV10": {"reaction_energy_with_the_by_product_in_the_gas_eV": -0.73}}]}}, "inhibitor_layers": {"W(110)": {"form": "a layer of C₂H₅O from EtOH, held by O–W bonds (EtOH → C₂H₅O* + ½ H₂)", "molecules_in_the_cell": 10, "molecules_per_nm2": 6.7, "height_Å": 4.8, "bonds_to_the_face": {"O–W": {"for_each_molecule": 2.0, "mean_Å": 2.15}}, "share_of_the_face_hidden_from_above": 0.98, "widest_opening_from_above_Å": 0.6, "widest_opening_with_one_missing_Å": 1.3, "energy_of_adding_the_first_eV": {"r²SCAN+rVV10": -1.84, "rev-vdW-DF2": -1.68, "optB88-vdW": -1.75, "spread": "0.16 eV (9%)"}, "loss_by_heat": {"equation": "C₂H₅O* → C₂H₅* + O*", "doubts": ["Some of these results are doubtful; see the notes after them."], "top_eV": {"r²SCAN+rVV10": 0.79, "rev-vdW-DF2": 0.81, "optB88-vdW": 0.82, "spread": "0.03 eV (4%)"}, "reaction_energy_eV": {"r²SCAN+rVV10": -1.39, "rev-vdW-DF2": -1.13, "optB88-vdW": -1.13, "spread": "0.26 eV (19%)"}, "vibrations": "calculated and estimated", "log10_rate_of_crossing_its_top_per_molecule_per_second": {"r²SCAN+rVV10": [4.7, 6.3, 7.5], "rev-vdW-DF2": [4.4, 6.1, 7.3], "optB88-vdW": [4.2, 6.0, 7.2], "spread": [0.5, 0.3, 0.3]}, "notes_on_the_results": {"doubts": ["In C₂H₅O* → C₂H₅* + O* nothing was followed to the gas. Its products lie where the path ended, which may be far above their lowest places. So the molecule may decompose nearly as fast as it crosses that top.", "A path with a saddle 0.19 eV lower was passed over, for its poorer product or its other stages.", "The layer is crowded, in that its weakest molecule gains 1.1 eV less than a lone one in r²SCAN+rVV10. Any one molecule's loss can relieve that, so a fast loss may only thin the layer."]}}, "loss_by_H₂O": {"equation": "C₂H₅O* + H₂O → EtOH + OH*", "doubts": ["Some of these results are doubtful; see the notes after them."], "top_eV": {"r²SCAN+rVV10": -0.53, "rev-vdW-DF2": -0.34, "optB88-vdW": -0.36, "spread": "0.19 eV (36%)"}, "reaction_energy_with_the_by_product_in_the_gas_eV": {"r²SCAN+rVV10": -0.55, "rev-vdW-DF2": -0.47, "optB88-vdW": -0.39, "spread": "0.16 eV (29%)"}, "vibrations": "calculated", "log10_rate_per_molecule_per_second": {"r²SCAN+rVV10": [5.8, 5.6, 5.3], "rev-vdW-DF2": [5.2, 4.6, 4.0], "optB88-vdW": [5.4, 4.7, 4.2], "spread": [0.6, 1.0, 1.3]}, "notes_on_the_results": {"doubts": ["This is of H₂O's binding. The face has rearranged under the bound molecule, in that 1 of its W–O bonds parted. The binding includes that, and no barrier to it was searched for.", "The layer is crowded, in that its weakest molecule gains 1.1 eV less than a lone one in r²SCAN+rVV10. Any one molecule's loss can relieve that, so a fast loss may only thin the layer."]}}}, "Si₃N₄": {"form": "a layer of C₂H₅O and H from EtOH, held by O–Si bonds, in which each molecule has opened one of the face's own bonds (EtOH → C₂H₅O* + H*)", "doubts": ["Some of these results are doubtful; see the notes after them."], "molecules_in_the_cell": 2, "molecules_per_nm2": 1.7, "height_Å": 3.8, "bonds_to_the_face": {"O–Si": {"for_each_molecule": 1.0, "mean_Å": 1.65}}, "share_of_the_face_hidden_from_above": 0.34, "widest_opening_from_above_Å": 6.7, "widest_opening_with_one_missing_Å": 8.9, "face's_protons_left_in_the_cell": {"N–H": 17}, "energy_of_adding_the_first_eV": {"r²SCAN+rVV10": -1.98, "rev-vdW-DF2": -1.71, "optB88-vdW": -1.88, "HSE06-D3(BJ)": -1.9, "ωB97M-V": -1.98, "spread": "0.27 eV (14%)"}, "notes_on_the_results": {"doubts": ["By r²SCAN+rVV10 this form wouldn't be taken up in 100 s at 100 Pa and then stay for a second, between 100 and 300 °C, so the layer may not form.", "The layer that we call full hides 34% of the face, not counting the face's own groups, and has an opening 6.7 Å wide. One more molecule can be added, and only our criterion on its energy stops the layer there.", "Its first molecule's energy is -1.98 eV in r²SCAN+rVV10, where the separate calculation of its reactions on the clean face gave -1.26, at another site or in another pose or cell."]}}}, "precursor_on_a_full_layer": {"W(110)": {"note": "These take the layer as given, though r²SCAN+rVV10 doesn't show it to stay at 150 or 250 or 350 °C.", "cell": "1.48 nm², with 164 atoms in the slab and its layer, 2×2 k-points and a cutoff of 540 eV", "whole_molecule": {"held_by": "no bond or hydrogen bond, going by distances", "shortest_distances_Å": {"its H to an inhibitor's H": 2.23}, "height_of_its_Hf_above_the_undisturbed_layer's_highest_heavy_atom_Å": 3.7, "bader_charge_of_the_bound_molecule_e": 0.01, "binding_energy_eV": {"r²SCAN+rVV10": -0.81, "rev-vdW-DF2": -0.66, "optB88-vdW": -1.0, "spread": "0.34 eV (42%)"}, "vibrations": "estimated", "desorption": {"log10_rate_constant_per_second": {"r²SCAN+rVV10": [12.1, "at once", "at once"], "rev-vdW-DF2": ["at once", "at once", "at once"], "optB88-vdW": [9.9, 11.9, "at once"]}}}, "fastest_reaction_by_r²SCAN+rVV10_at_250_C": {"equation": "Hf(NEtMe)₄ → C₁₂H₃₁HfN₄* + H*, by C–H scission", "doubts": ["Some of these results are doubtful; see the notes after them."], "sort": "scission of one of its C–H bonds", "lengths_at_its_top_Å": {"C–H, parting": 1.51}, "barrier_eV": {"r²SCAN+rVV10": 2.63, "rev-vdW-DF2": 2.7, "optB88-vdW": 2.72, "spread": "0.09 eV (3%)"}, "reaction_energy_eV": {"r²SCAN+rVV10": 0.63, "rev-vdW-DF2": 0.97, "optB88-vdW": 0.62, "spread": "0.35 eV (56%)"}, "vibrations": "estimated", "log10_prefactor_per_second_at_250_C": 12.1, "notes_on_the_results": {"doubts": ["By r²SCAN+rVV10 at 250 °C its H could return within a second, so its rate holds only if that H is carried off.", "Its saddle wasn't followed down to the reactants and the products.", "The search moved inhibitors by up to 2.5 Å across the face, and the energies include that. No barrier to those moves was calculated, so the layer may block more than this shows."]}}, "log10_rate_of_the_fastest_reaction_per_site_per_second": {"r²SCAN+rVV10": [-24.7, -20.9, -18.2], "rev-vdW-DF2": [-27.5, -23.1, -20.1], "optB88-vdW": [-23.6, -20.0, -17.5], "spread": [3.9, 3.1, 2.6]}}, "Si₃N₄": "It wasn't calculated, since this layer isn't shown to stay at any of these temperatures, by any of the methods."}, "precursor_on_a_layer_with_one_molecule_missing": {"W(110)": {"note": "These take the layer as given, though r²SCAN+rVV10 doesn't show it to stay at 150 or 250 or 350 °C.", "cell": "1.48 nm², with 156 atoms in the slab and its layer, 2×2 k-points and a cutoff of 540 eV", "whole_molecule": {"held_by": "no bond or hydrogen bond, going by distances", "shortest_distances_Å": {"its N to an inhibitor's H": 2.65}, "height_of_its_Hf_above_the_undisturbed_layer's_highest_heavy_atom_Å": 3.7, "bader_charge_of_the_bound_molecule_e": 0.01, "binding_energy_eV": {"r²SCAN+rVV10": -0.84, "rev-vdW-DF2": -0.72, "optB88-vdW": -1.06, "spread": "0.34 eV (40%)"}, "vibrations": "estimated", "desorption": {"log10_rate_constant_per_second": {"r²SCAN+rVV10": [11.7, "at once", "at once"], "rev-vdW-DF2": ["at once", "at once", "at once"], "optB88-vdW": [9.1, 11.3, 12.7]}}}, "fastest_reaction_by_r²SCAN+rVV10_at_250_C": {"equation": "Hf(NEtMe)₄ → C₁₂H₃₁HfN₄* + H*, by C–H scission", "doubts": ["Some of these results are doubtful; see the notes after them."], "sort": "scission of one of its C–H bonds", "lengths_at_its_top_Å": {"C–H, parting": 1.59}, "barrier_eV": {"r²SCAN+rVV10": 1.8, "rev-vdW-DF2": 1.96, "optB88-vdW": 2.04, "spread": "0.24 eV (13%)"}, "top_eV": {"r²SCAN+rVV10": 0.96, "rev-vdW-DF2": 1.24, "optB88-vdW": 0.97, "spread": "0.28 eV (29%)"}, "reaction_energy_eV": {"r²SCAN+rVV10": -0.03, "rev-vdW-DF2": 0.39, "optB88-vdW": 0.05, "spread": "0.42 eV"}, "vibrations": "estimated", "log10_prefactor_per_second_at_250_C": 12.5, "notes_on_the_results": {"doubts": ["By r²SCAN+rVV10 at 250 °C its H could return within a second, so its rate holds only if that H is carried off.", "The search met a form of the layer that lies 0.21 eV below the one that it was given, and its energies count from that."]}}, "log10_rate_of_the_fastest_reaction_per_site_per_second": {"r²SCAN+rVV10": [-14.0, -12.1, -10.8], "rev-vdW-DF2": [-17.4, -14.9, -13.2], "optB88-vdW": [-14.2, -12.3, -11.0], "spread": [3.4, 2.8, 2.4]}, "notes_on_the_results": {"doubts": ["The search met a form of the layer that lies 0.21 eV below the one that it was given, and its energies count from that."]}}, "Si₃N₄": "It wasn't calculated, since this layer isn't shown to stay at any of these temperatures, by any of the methods."}, "comparison": {"about": "These are calculated steps on ideal slabs, and no forecast of whether or where a film grows, even where the methods agree. A rule that we built on such steps called 22 of 50 published cases of selective deposition rightly (44%), where always saying “no selectivity” gets 25. What follows comes from the same states as the rates above. The precursor's uptake is how often an empty site gains it for at least a second. Where the bound molecule stays that long, every collision is assumed to count, less any that a calculated saddle before that state turns back. Otherwise it's the collisions times the chance of its likeliest reaction that leaves its central atom there. It has a range where a product can fall back or carry that atom off, or where the whole molecule, if it ignored its neighbours, would fill most sites but leaves within a second, as the further step that uses that state up takes a second or no time. Where r²SCAN+rVV10 has a by-product leave within that second, its calculated exit is the further step, and gives no range. By our own criterion the inhibitor stays where a lone molecule takes the layer's form within 100 s at 100 Pa, and then can't return to the gas within a second. A form that loses an H to a metal, or an acidic one to a bare metallic nitride's N or a metal's adsorbed O (whose hop to the metal is assumed), stays instead unless it's over 0.2 eV uphill in free energy, with that H adsorbed or gone as H₂ at 0.1 Pa, and always where we lack the H's energy. The layer is then taken to be complete, unless heat removes one of its molecules, or takes one over the top of a scission on a metal (other than a β hydrogen's), within a second, which may only thin it, and the precursor then has no rate. Nor has it where a form that wouldn't last crosses such a top, or loses one of two fragments other than H, sooner than it returns to the gas. Otherwise, where no form stays the surface is taken to be clean, though a few molecules may still break there, and where only another form does, whose layer wasn't calculated, the precursor has no rate. A layer is full by our own cut-off on what a further molecule gains, and a missing molecule's site is as it was before the inhibitor came. Further bonds, cross-links and reactions of a molecule's leftover ligands are left out, and only a few sorts of loss were searched. A form that has given off a by-product is assumed not to return, though on a hydroxylated oxide it might, by taking a neighbouring OH's proton.", "the_inhibitor's_fate": {"W(110)": {"r²SCAN+rVV10": ["thins or decomposes", "thins or decomposes", "thins or decomposes"], "rev-vdW-DF2": ["thins or decomposes", "thins or decomposes", "thins or decomposes"], "optB88-vdW": ["thins or decomposes", "thins or decomposes", "thins or decomposes"]}, "Si₃N₄": {"r²SCAN+rVV10": ["doesn't stay by the paths that were found", "doesn't stay by the paths that were found", "doesn't stay by the paths that were found"], "rev-vdW-DF2": ["doesn't stay by the paths that were found", "doesn't stay by the paths that were found", "doesn't stay by the paths that were found"], "optB88-vdW": ["doesn't stay by the paths that were found", "doesn't stay by the paths that were found", "doesn't stay by the paths that were found"], "HSE06-D3(BJ)": ["doesn't stay by the paths that were found", "doesn't stay by the paths that were found", "doesn't stay by the paths that were found"], "ωB97M-V": ["doesn't stay by the paths that were found", "doesn't stay by the paths that were found", "doesn't stay by the paths that were found"]}}, "log10_of_the_precursor's_uptake_on_W(110)_over_that_on_Si₃N₄": {"without the inhibitor": {"r²SCAN+rVV10": [0.3, 1.7, 2.8], "rev-vdW-DF2": [2.2, 3.5, 4.3], "optB88-vdW": [0.0, 0.3, 1.3], "spread": [2.2, 3.2, 3.0]}}, "at_250_C": {"the inhibitor": "By r²SCAN+rVV10, on W(110) the inhibitor thins or decomposes, and on Si₃N₄ it doesn't stay by the paths that were found. On W(110) heat breaks up a better-held molecule of the layer in very roughly 10^-6 s (C₂H₅O* → C₂H₅* + O*, -1.4 eV), though its fragments may rejoin. What that leaves can differ from the calculated gap. On W(110) H₂O removes a better-held molecule of the layer in about 10^-6 s (C₂H₅O* + H₂O → EtOH + OH*, -0.5 eV), which may only thin it, as it's crowded. What that leaves can differ from the calculated gap. On Si₃N₄ the inhibitor would react in about 10^3.8 s, so a longer dose or a slightly lower barrier would leave some of it. ", "without the inhibitor": "By r²SCAN+rVV10, on W(110) the precursor binds by 3.8 eV and stays, and is assumed to be taken up at every collision, which is an upper limit, as any barrier on its way in is left out. On Si₃N₄ the precursor is taken up by reacting (N–H* + Hf(NEtMe)₄ → N–Hf(NEtMe)₃* + HNEtMe), at about 10^2 s⁻¹. Its calculated uptake is at least tenfold faster on W(110) by r²SCAN+rVV10 and rev-vdW-DF2, but within tenfold on the two by optB88-vdW. It's over 1 s⁻¹ on both by all 3 methods."}}, "run_times": {"about": "Measured hours of all the calculations that this pair draws on, most of which other records share. A card is a GPU.", "programs": ["dft", "dft", "PET-MAD-S 1.6.0", "dft-python", "simple-dftd3 1.7"], "r²SCAN+rVV10": {"core_hours": 2266.03}, "rev-vdW-DF2": {"core_hours": 194.24}, "optB88-vdW": {"core_hours": 179.59}, "HSE06-D3(BJ)": {"core_hours": 15.46, "card_hours": 0.1}, "ωB97M-V": {"core_hours": 5.2, "card_hours": 0.33}, "searches, and other runs": {"core_hours": 750.37, "card_hours": 0.24}}}